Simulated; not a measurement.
{"formula": "KPrSeS", "space_group": "R3m", "property": "relaxed structure and formation energy", "method": {"name": "r²SCAN+rVV10", "program": "our DFT code"}, "notes": ["A learned potential took the relaxation's first steps, and DFT finished it. No distortion of lower symmetry was looked for, except any that an order of spins or orbitals brings, so the crystal may be unstable against one.", "The hull is built from a list of measured and predicted phases of these elements, in the same method. Most of those were relaxed by a learned potential and then loosely by DFT, which in a few left the potential's cell as it was.", "Our list of phases has no other structure of this formula, so none was compared.", "Pr is calculated as trivalent, with its 4f electrons held in the core, so their moment and levels are left out. Its PAW file is pslibrary's, regenerated with an added f projector that was set by agreement with VASP.", "Holding 4f in the core leaves false steps in formation energy from one lanthanide to the next. The energy above the hull mostly cancels these steps. A frozen 4f shell overstates the lanthanides' contraction. In our r²SCAN tests against measured cells, insulators' volumes were typically 2% too large with Pr or Nd and 1 to 2% too small with Dy to Tm, against 0.5% too large with Y, La or Lu.", "The gap in r²SCAN+rVV10 is usually too narrow, but the 4f levels that are left out, above all Pr's and Tb's, can really lie inside a wide gap, and make the real one narrower still."], "values": {"formation_energy_eV_per_atom": -2.077, "energy_above_hull_meV_per_atom": 4, "band_gap_eV": 2.27, "gap_is_direct": false, "least_direct_gap_eV": 2.78, "density_g_per_cm3": 4.11, "volume_Å3_per_atom": 29.42, "magnetic_order_without_4f_moments": "none", "dimensions_of_bonding": 3, "is_polar": true, "nearest_neighbours_Å": {"Pr–S": 2.89, "Pr–Se": 2.99, "K–S": 3.24}, "neighbours": {"K": "3 S at 3.24 Å and 3 Se at 3.28 Å [KS₃Se₃ octahedron, angles 81 to 98°]", "Pr": "3 S at 2.89 Å and 3 Se at 2.99 Å [PrS₃Se₃ octahedron, angles 87 to 95°]", "Se": "3 Pr at 2.99 Å and 3 K at 3.28 Å", "S": "3 Pr at 2.89 Å and 3 K at 3.24 Å"}, "lowest_mixture_of_other_formulas": [{"formula": "KPrS2", "space_group": "R-3m", "share_of_atoms": 0.5, "formation_energy_eV_per_atom": -2.134, "structure_is_from": "the Materials Project"}, {"formula": "KPrSe2", "space_group": "R-3m", "share_of_atoms": 0.5, "formation_energy_eV_per_atom": -2.027, "structure_is_by_analogy": true}], "energy_above_that_mixture_meV_per_atom": 4}, "structure": {"cell": {"a": 4.275, "c": 22.313}, "sites": [["K", "3a", 0, 0, 0], ["Pr", "3a", 0, 0, 0.4947], ["Se", "3a", 0, 0, 0.2367], ["S", "3a", 0, 0, 0.7605]], "relaxed_in": "r²SCAN+rVV10", "before_relaxation": {"source": "a calculated one from the Alexandria database", "space_group": "R3m", "cell": {"a": 4.304, "c": 22.69}, "sites": [["K", "3a", 0, 0, 0], ["Pr", "3a", 0, 0, 0.4946], ["Se", "3a", 0, 0, 0.2358], ["S", "3a", 0, 0, 0.7622]]}}, "notes_on_the_results": {"notes": ["Through its 3 Se and 3 S, Pr shares edges with 6 Pr. That count leaves out K.", "The formation energy is relative to bcc K, double hcp Pr, trigonal Se and orthorhombic S₈.", "No moments survive from a start with parallel spins.", "The band gap is indirect, from Γ to the zone-boundary point k = (0, 0.5, 1). The least direct gap lies at the zone-boundary point k = (0, 0.5, 1). Here k is in the reciprocal axes of the conventional cell."], "on_the_method": {"known_error": "On compounds with a large volume per atom in our tests, it missed measured formation enthalpies by 0.06 eV per atom and volumes by 1.7% on average. Its competing phases and elements may have used any of our builds. Put on one zero, their energies agreed within 0.13 meV per atom in nine of ten, but about one magnetic run in fifty ended in another state."}}, "run_times": {"relaxation_and_ground_state": ["The learned potential PET-OMat, first guess at the structure, which DFT may not use (4 atoms): 11 s on 4 vCPUs (AMD EPYC).", "Our DFT code, r²SCAN+rVV10 single point, 2 runs (4 atoms): 7 s (392 k-points) and 21 s (81 k-points, spin-polarised) on 4 vCPUs.", "Our DFT code, r²SCAN+rVV10 relaxation (4 atoms, 81 k-points, 5 steps): 26 s on 4 vCPUs (Intel Xeon).", "Our DFT code, r²SCAN+rVV10 single point with band energies, 2 runs (4 atoms, 81 k-points): 6 s (bands at 8 k-points) and 20 s (bands at 68 k-points) on 4 vCPUs (Intel Xeon).", "Together these used 6.1 vCPU-minutes."]}}